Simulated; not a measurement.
{"pair": "K–Rb", "atomic_numbers": [19, 37], "series": ["Short-range repulsion between K and another atom", "Short-range repulsion between Rb and another atom"], "about": "The energy of two neutral atoms as they're pushed together, over that of the separate atoms in the same method. It sets how an ion scatters and slows in plasma etching, sputtering and implantation. Each value is that of the lowest electronic state found with the nuclei at rest. A real collision can be too fast to stay in that state, and can eject electrons, and in a solid the neighbours change the last few eV.", "method": "All-electron calculations in PySCF, spin-unrestricted, with scalar relativity (spin-free X2C), Gaussian nuclei, density fitting and no spin–orbit coupling. The basis is Dyall's uncontracted all-electron triple-zeta one, to which we added even-tempered diffuse functions, and d and f functions in its gaps. It has no counterpoise correction. Of the functionals, r²SCAN is the main one, and only ωB97M-V has a term for dispersion.", "search": "At each distance r²SCAN searched the spins and the numbers of filled σ, π, δ and φ orbitals, in the like double-zeta basis, with real orbitals and the symmetry C2v. It moved one electron at a time, tried the neighbouring distances' configurations and orbitals, and tried opposite spins on the two atoms. The other methods ranked up to twelve of its configurations within 2 eV of its lowest, in that basis. Its own lowest few and each of theirs were then run in the triple-zeta basis, where each method gives its lowest. They all start from r²SCAN's orbitals, so they can miss a state that it puts higher or lacks, as where Hartree–Fock would part the two spins further, or slide into another of the same symmetry. No solution's stability was tested, so one may be a saddle point, and too high. For each free atom, up to eight within 2 eV were run in every method. A d-block atom was also run from every high-spin filling of its s and d orbitals, and of their hybrids. Under about 100 eV, Hartree–Fock then made a like search of its own for the pair, and gives the lower of its two results. MP2 and CCSD(T) weren't run on that search's states.", "correlated_methods": "CCSD(T) is unrestricted MP2 in the triple-zeta basis, plus the difference between CCSD(T) and MP2 in the double-zeta one, without its highest empty orbitals. For the pair it's the lowest over the configurations that are lowest in r²SCAN, ωB97M-V or MP2. A run with an amplitude over 0.6 has broken down, and isn't counted, for the pair or for an atom. CCSD(T) also needs the same Hartree–Fock determinant in both bases. So under 100 eV it isn't given where a jump in the difference between their MP2 correlation energies suggests otherwise, as at about 0.2% of points. MP2 and CCSD(T) correlate the outer 28 of the 56 electrons, and are given only at distances where a gap still lies between those and the rest. In MP2 tests of four heavy pairs that freeze shallow shells, that raised the repulsion by up to 4% at 20 to 110 eV, and by up to 16% at a few eV.", "formulas": "ZBL, Kr–C and Molière aren't calculations of this pair. They're the general screened Coulomb formulas that simulators of sputtering and implantation use, with the last two on Firsov's screening length, as in SDTrimSP's manual (Mutzke et al., report IPP 2019-02).", "numerical_checks": "A sample of 89 pairs was searched again, about twice as widely. Atoms with open d shells are the hardest to search, and there is one such atom in 39 of those pairs, and two in 14. Of the sample's 1845 distances, the second search was over 0.05 eV lower at 5 (at worst by 0.08 eV, for Mg–La at 2.2 Å, or 4% of its energy of 2.11 eV), and the first at 4 (at worst by 0.12 eV, for Br–Zr at 2 Å, or 7.1% of its energy of -1.67 eV). At 24 test geometries of 12 pairs, a much finer grid, exact integrals on the same density, and dropping fewer nearly dependent functions each moved r²SCAN's repulsion by at most 0.004 eV, and at most 0.7%.", "lab_check": "This sort of pair hasn't been checked against measurements, which we have only for pairs of noble gases. Pairs of noble gases missed our check against 26 curves of 14 pairs, which were fitted to the scattering of fast beams between 1954 and 1974, and mostly come from one review (Leonas, Sov. Phys. Usp. 15, 266 (1973)). At the middles of those curves, from 0.4 to 78 eV, r²SCAN's closest approach is off by a mean 5.4% (the mark was 5%, the signed mean is +3.7% and the worst 13%), CCSD(T)'s by 5.4% and the ZBL formula's by 9.7%. In its changes between pairs, of a mean 0.61 Å, r²SCAN is off by 21% (the mark was a third), with the right sign in 219 of the 222 over 0.1 Å.", "free_atoms_in_r²SCAN": {"K": {"spin": 1, "highest_filled_level_eV": -2.59}, "Rb": {"spin": 1, "highest_filled_level_eV": -2.49}}, "energies_eV": [{"distance_Å": 0.25, "r²SCAN": 7716.0, "LDA": 7697.9, "PBE0": 7712.7, "ωB97M-V": 7717.4, "Hartree–Fock": 7727.5, "ZBL": 7684.5, "Kr–C": 7692.9, "Molière": 7641.5}, {"distance_Å": 0.3, "r²SCAN": 5047.7, "LDA": 5032.2, "PBE0": 5045.1, "ωB97M-V": 5049.0, "Hartree–Fock": 5057.7, "ZBL": 5011.2, "Kr–C": 5064.1, "Molière": 5189.7}, {"distance_Å": 0.35, "r²SCAN": 3505.0, "LDA": 3491.1, "PBE0": 3502.9, "ωB97M-V": 3506.4, "Hartree–Fock": 3515.4, "ZBL": 3408.9, "Kr–C": 3470.1, "Molière": 3689.5}, {"distance_Å": 0.4, "r²SCAN": 2519.9, "LDA": 2507.7, "PBE0": 2518.7, "ωB97M-V": 2521.8, "Hartree–Fock": 2532.5, "MP2": 2527.1, "CCSD(T)": 2528.0, "ZBL": 2396.8, "Kr–C": 2451.4, "Molière": 2709.8}, {"distance_Å": 0.45, "r²SCAN": 1789.8, "LDA": 1780.3, "PBE0": 1788.7, "ωB97M-V": 1791.0, "Hartree–Fock": 1798.3, "MP2": 1793.3, "CCSD(T)": 1794.2, "ZBL": 1730.6, "Kr–C": 1774.4, "Molière": 2037.8}, {"distance_Å": 0.5, "r²SCAN": 1301.4, "LDA": 1293.6, "PBE0": 1300.8, "ωB97M-V": 1302.7, "Hartree–Fock": 1309.0, "MP2": 1303.9, "CCSD(T)": 1304.8, "ZBL": 1277.2, "Kr–C": 1310.5, "Molière": 1559.6}, {"distance_Å": 0.6, "r²SCAN": 750.1, "LDA": 744.1, "PBE0": 750.0, "ωB97M-V": 751.5, "Hartree–Fock": 757.5, "MP2": 751.8, "CCSD(T)": 752.9, "ZBL": 732.3, "Kr–C": 750.6, "Molière": 948.1}, {"distance_Å": 0.7, "r²SCAN": 473.1, "LDA": 468.1, "PBE0": 473.2, "ωB97M-V": 474.6, "Hartree–Fock": 481.0, "MP2": 474.6, "CCSD(T)": 475.8, "ZBL": 442.4, "Kr–C": 452.4, "Molière": 596.2}, {"distance_Å": 0.8, "r²SCAN": 313.5, "LDA": 308.9, "PBE0": 313.6, "ωB97M-V": 314.8, "Hartree–Fock": 321.7, "MP2": 314.7, "CCSD(T)": 316.0, "ZBL": 277.7, "Kr–C": 283.5, "Molière": 383.6}, {"distance_Å": 0.9, "r²SCAN": 211.3, "LDA": 206.9, "PBE0": 211.1, "ωB97M-V": 212.2, "Hartree–Fock": 218.7, "MP2": 212.2, "CCSD(T)": 213.3, "ZBL": 179.7, "Kr–C": 182.9, "Molière": 251.0}, {"distance_Å": 1.0, "r²SCAN": 142.8, "LDA": 139.7, "PBE0": 143.0, "ωB97M-V": 144.2, "Hartree–Fock": 148.9, "MP2": 144.2, "CCSD(T)": 144.9, "ZBL": 119.1, "Kr–C": 120.8, "Molière": 166.3}, {"distance_Å": 1.1, "r²SCAN": 99.18, "LDA": 96.07, "PBE0": 99.32, "ωB97M-V": 100.2, "Hartree–Fock": 104.8, "MP2": 100.4, "CCSD(T)": 100.9, "ZBL": 80.55, "Kr–C": 81.2, "Molière": 111.3}, {"distance_Å": 1.2, "r²SCAN": 71.18, "LDA": 68.6, "PBE0": 71.3, "ωB97M-V": 72.13, "Hartree–Fock": 76.56, "MP2": 72.6, "CCSD(T)": 72.83, "ZBL": 55.49, "Kr–C": 55.33, "Molière": 75.16}, {"distance_Å": 1.3, "r²SCAN": 51.38, "LDA": 48.78, "PBE0": 51.25, "ωB97M-V": 51.74, "Hartree–Fock": 56.24, "MP2": 51.88, "CCSD(T)": 52.33, "ZBL": 38.84, "Kr–C": 38.12, "Molière": 51.09}, {"distance_Å": 1.4, "r²SCAN": 37.13, "LDA": 34.89, "PBE0": 37.0, "ωB97M-V": 37.39, "Hartree–Fock": 41.33, "MP2": 37.56, "CCSD(T)": 37.96, "ZBL": 27.6, "Kr–C": 26.49, "Molière": 34.94}, {"distance_Å": 1.5, "r²SCAN": 27.03, "LDA": 25.09, "PBE0": 26.9, "ωB97M-V": 27.18, "Hartree–Fock": 30.61, "MP2": 27.38, "CCSD(T)": 27.71, "ZBL": 19.88, "Kr–C": 18.54, "Molière": 24.01}, {"distance_Å": 1.6, "r²SCAN": 19.73, "LDA": 18.04, "PBE0": 19.6, "ωB97M-V": 19.79, "Hartree–Fock": 22.73, "MP2": 19.98, "CCSD(T)": 20.25, "ZBL": 14.5, "Kr–C": 13.05, "Molière": 16.58}, {"distance_Å": 1.8, "r²SCAN": 10.5, "LDA": 9.236, "PBE0": 10.39, "ωB97M-V": 10.43, "Hartree–Fock": 12.59, "MP2": 10.59, "CCSD(T)": 10.74, "ZBL": 7.978, "Kr–C": 6.555, "Molière": 7.994}, {"distance_Å": 2.0, "r²SCAN": 5.616, "LDA": 4.662, "PBE0": 5.526, "ωB97M-V": 5.456, "Hartree–Fock": 7.098, "MP2": 5.588, "CCSD(T)": 5.652, "ZBL": 4.564, "Kr–C": 3.34, "Molière": 3.902}, {"distance_Å": 2.2, "r²SCAN": 3.058, "LDA": 2.32, "PBE0": 2.979, "ωB97M-V": 2.85, "Hartree–Fock": 4.172, "MP2": 2.969, "CCSD(T)": 2.976, "ZBL": 2.695, "Kr–C": 1.721, "Molière": 1.924}, {"distance_Å": 2.4, "r²SCAN": 1.71, "LDA": 1.111, "PBE0": 1.632, "ωB97M-V": 1.474, "Hartree–Fock": 2.588, "MP2": 1.596, "CCSD(T)": 1.565, "ZBL": 1.633, "Kr–C": 0.895, "Molière": 0.956}, {"distance_Å": 2.6, "r²SCAN": 0.967, "LDA": 0.448, "PBE0": 0.881, "ωB97M-V": 0.712, "Hartree–Fock": 1.705, "MP2": 0.847, "CCSD(T)": 0.792, "ZBL": 1.009, "Kr–C": 0.468, "Molière": 0.479}, {"distance_Å": 2.8, "r²SCAN": 0.521, "LDA": 0.045, "PBE0": 0.42, "ωB97M-V": 0.25, "Hartree–Fock": 1.176, "MP2": 0.404, "CCSD(T)": 0.333, "ZBL": 0.634, "Kr–C": 0.247, "Molière": 0.241}, {"distance_Å": 3.0, "r²SCAN": 0.226, "LDA": -0.223, "PBE0": 0.109, "ωB97M-V": -0.06, "Hartree–Fock": 0.83, "MP2": 0.114, "CCSD(T)": 0.034, "ZBL": 0.403, "Kr–C": 0.131, "Molière": 0.122}, {"distance_Å": 3.25, "r²SCAN": -0.024, "LDA": -0.445, "PBE0": -0.158, "ωB97M-V": -0.325, "Hartree–Fock": 0.532, "MP2": -0.127, "CCSD(T)": -0.215, "ZBL": 0.232, "Kr–C": 0.059, "Molière": 0.052}, {"distance_Å": 3.5, "r²SCAN": -0.191, "LDA": -0.578, "PBE0": -0.331, "ωB97M-V": -0.491, "Hartree–Fock": 0.324, "MP2": -0.275, "CCSD(T)": -0.372, "ZBL": 0.135, "Kr–C": 0.027, "Molière": 0.023}], "closest_approach": {"about": "The turning point of a head-on collision with that energy in the centre-of-mass frame, by interpolating each method's energies.", "values": [{"energy_eV": 1, "distance_Å": {"r²SCAN": 2.588, "LDA": 2.427, "PBE0": 2.56, "ωB97M-V": 2.511, "Hartree–Fock": 2.893, "MP2": 2.549, "CCSD(T)": 2.535, "ZBL": 2.604, "Kr–C": 2.366, "Molière": 2.387}, "formulas'_errors_in_%_of_r²SCAN's_distance": {"ZBL": 0.6, "Kr–C": -8.6, "Molière": -7.8}, "of_the_methods_but_Hartree–Fock": {"spread_in_%_of_r²SCAN's_distance": 6.3, "against_ZBL": "all stop the atoms closer together"}}, {"energy_eV": 3, "distance_Å": {"r²SCAN": 2.207, "LDA": 2.127, "PBE0": 2.198, "ωB97M-V": 2.184, "Hartree–Fock": 2.335, "MP2": 2.197, "CCSD(T)": 2.198, "ZBL": 2.158, "Kr–C": 2.032, "Molière": 2.074}, "formulas'_errors_in_%_of_r²SCAN's_distance": {"ZBL": -2.2, "Kr–C": -7.9, "Molière": -6.0}, "of_the_methods_but_Hartree–Fock": {"spread_in_%_of_r²SCAN's_distance": 3.6, "against_ZBL": "they disagree on the sign"}}, {"energy_eV": 10, "distance_Å": {"r²SCAN": 1.816, "LDA": 1.776, "PBE0": 1.812, "ωB97M-V": 1.813, "Hartree–Fock": 1.879, "MP2": 1.818, "CCSD(T)": 1.822, "ZBL": 1.723, "Kr–C": 1.677, "Molière": 1.738}, "formulas'_errors_in_%_of_r²SCAN's_distance": {"ZBL": -5.1, "Kr–C": -7.7, "Molière": -4.3}, "of_the_methods_but_Hartree–Fock": {"spread_in_%_of_r²SCAN's_distance": 2.5, "against_ZBL": "all stop the atoms farther apart"}}, {"energy_eV": 30, "distance_Å": {"r²SCAN": 1.467, "LDA": 1.446, "PBE0": 1.466, "ωB97M-V": 1.469, "Hartree–Fock": 1.507, "MP2": 1.471, "CCSD(T)": 1.475, "ZBL": 1.375, "Kr–C": 1.366, "Molière": 1.44}, "formulas'_errors_in_%_of_r²SCAN's_distance": {"ZBL": -6.3, "Kr–C": -6.9, "Molière": -1.8}, "of_the_methods_but_Hartree–Fock": {"spread_in_%_of_r²SCAN's_distance": 2.0, "against_ZBL": "all stop the atoms farther apart"}}, {"energy_eV": 100, "distance_Å": {"r²SCAN": 1.098, "LDA": 1.089, "PBE0": 1.098, "ωB97M-V": 1.101, "Hartree–Fock": 1.114, "MP2": 1.101, "CCSD(T)": 1.103, "ZBL": 1.044, "Kr–C": 1.047, "Molière": 1.127}, "formulas'_errors_in_%_of_r²SCAN's_distance": {"ZBL": -4.9, "Kr–C": -4.6, "Molière": 2.7}, "of_the_methods_but_Hartree–Fock": {"spread_in_%_of_r²SCAN's_distance": 1.3, "against_ZBL": "all stop the atoms farther apart"}}, {"energy_eV": 300, "distance_Å": {"r²SCAN": 0.811, "LDA": 0.807, "PBE0": 0.811, "ωB97M-V": 0.812, "Hartree–Fock": 0.818, "MP2": 0.812, "CCSD(T)": 0.813, "ZBL": 0.783, "Kr–C": 0.787, "Molière": 0.858}, "formulas'_errors_in_%_of_r²SCAN's_distance": {"ZBL": -3.5, "Kr–C": -2.9, "Molière": 5.7}, "of_the_methods_but_Hartree–Fock": {"spread_in_%_of_r²SCAN's_distance": 0.7, "against_ZBL": "all stop the atoms farther apart"}}, {"energy_eV": 1000, "distance_Å": {"r²SCAN": 0.545, "LDA": 0.544, "PBE0": 0.545, "ωB97M-V": 0.546, "Hartree–Fock": 0.547, "MP2": 0.546, "CCSD(T)": 0.546, "ZBL": 0.543, "Kr–C": 0.547, "Molière": 0.589}, "formulas'_errors_in_%_of_r²SCAN's_distance": {"ZBL": -0.5, "Kr–C": 0.3, "Molière": 8.0}, "of_the_methods_but_Hartree–Fock": {"spread_in_%_of_r²SCAN's_distance": 0.3, "against_ZBL": "all stop the atoms farther apart"}}, {"energy_eV": 3000, "distance_Å": {"r²SCAN": 0.3734, "LDA": 0.3727, "PBE0": 0.3733, "ωB97M-V": 0.3735, "Hartree–Fock": 0.374, "ZBL": 0.3677, "Kr–C": 0.3705, "Molière": 0.383}, "formulas'_errors_in_%_of_r²SCAN's_distance": {"ZBL": -1.5, "Kr–C": -0.8, "Molière": 2.6}, "of_the_methods_but_Hartree–Fock": {"spread_in_%_of_r²SCAN's_distance": 0.2, "against_ZBL": "all stop the atoms farther apart"}}]}, "momentum_transfer_cross_section": {"about": "The classical scattering integral of 1 − cos θ over the impact area, at that energy in the centre-of-mass frame, by our own quadrature. A calculated curve counts only where it's positive, so the pair's attraction is left out. The nuclear stopping is the energy that the moving atom loses to one at rest, integrated over the impact area, and so is that area times half its loss in a head-on collision. It's for the elements' mean masses, and leaves out electronic stopping.", "values": [{"energy_eV": 100, "area_Å²": {"r²SCAN": 4.59, "LDA": 4.5, "PBE0": 4.59, "ωB97M-V": 4.62, "Hartree–Fock": 4.77, "MP2": 4.62, "CCSD(T)": 4.64, "ZBL": 4.06, "Kr–C": 4.07, "Molière": 4.65}, "formulas'_errors_in_%_of_r²SCAN's_area": {"ZBL": -11.5, "Kr–C": -11.2, "Molière": 1.5}, "nuclear_stopping": {"K on Rb": {"energy_in_the_laboratory_eV": 146, "eV_Å²": {"r²SCAN": 288.0, "ZBL": 255.0}}, "Rb on K": {"energy_in_the_laboratory_eV": 319, "eV_Å²": {"r²SCAN": 629.0, "ZBL": 557.0}}}}, {"energy_eV": 300, "area_Å²": {"r²SCAN": 2.57, "LDA": 2.55, "PBE0": 2.58, "ωB97M-V": 2.59, "Hartree–Fock": 2.63, "MP2": 2.59, "CCSD(T)": 2.59, "ZBL": 2.35, "Kr–C": 2.38, "Molière": 2.81}, "formulas'_errors_in_%_of_r²SCAN's_area": {"ZBL": -8.5, "Kr–C": -7.4, "Molière": 9.1}, "nuclear_stopping": {"K on Rb": {"energy_in_the_laboratory_eV": 437, "eV_Å²": {"r²SCAN": 485.0, "ZBL": 443.0}}, "Rb on K": {"energy_in_the_laboratory_eV": 956, "eV_Å²": {"r²SCAN": 1060.0, "ZBL": 969.0}}}}, {"energy_eV": 1000, "area_Å²": {"r²SCAN": 1.22, "LDA": 1.21, "PBE0": 1.22, "ωB97M-V": 1.22, "Hartree–Fock": 1.23, "MP2": 1.22, "CCSD(T)": 1.22, "ZBL": 1.18, "Kr–C": 1.2, "Molière": 1.42}, "formulas'_errors_in_%_of_r²SCAN's_area": {"ZBL": -2.9, "Kr–C": -1.4, "Molière": 16.3}, "nuclear_stopping": {"K on Rb": {"energy_in_the_laboratory_eV": 1457, "eV_Å²": {"r²SCAN": 765.0, "ZBL": 742.0}}, "Rb on K": {"energy_in_the_laboratory_eV": 3186, "eV_Å²": {"r²SCAN": 1670.0, "ZBL": 1620.0}}}}, {"energy_eV": 3000, "area_Å²": {"r²SCAN": 0.584, "LDA": 0.582, "PBE0": 0.584, "ωB97M-V": 0.585, "Hartree–Fock": 0.586, "ZBL": 0.571, "Kr–C": 0.581, "Molière": 0.649}, "formulas'_errors_in_%_of_r²SCAN's_area": {"ZBL": -2.3, "Kr–C": -0.6, "Molière": 11.1}, "nuclear_stopping": {"K on Rb": {"energy_in_the_laboratory_eV": 4372, "eV_Å²": {"r²SCAN": 1100.0, "ZBL": 1070.0}}, "Rb on K": {"energy_in_the_laboratory_eV": 9558, "eV_Å²": {"r²SCAN": 2410.0, "ZBL": 2350.0}}}}]}, "electronic_states": {"about": "In r²SCAN. The screening is the energy as a share of the bare nuclei's repulsion. The spin is the excess of electrons with one spin over those with the other, or 2S. Where S² is well over S(S + 1), the determinant mixes several spin states, and its spin needn't be the true ground state's. Other methods' spins are given where their lowest configuration's differs. A dipole is positive if the second atom's end is. The next configuration's energy is over the lowest's, and is given only where one that was run lies within 1 eV. It has to differ in its numbers of σ, π, δ or φ electrons, or of doubly filled orbitals.", "values": [{"distance_Å": 0.25, "screening": 0.191, "electrons": "24 σ, 24 π, 8 δ", "spin": 0, "S²": 0.0, "highest_filled_level_eV": -3.95, "dipole_D": 2.51, "starts_tried": 7}, {"distance_Å": 0.3, "screening": 0.15, "electrons": "24 σ, 24 π, 8 δ", "spin": 0, "S²": 0.0, "highest_filled_level_eV": -3.69, "dipole_D": 1.89, "starts_tried": 8}, {"distance_Å": 0.35, "screening": 0.121, "electrons": "24 σ, 24 π, 8 δ", "spin": 0, "S²": 0.0, "highest_filled_level_eV": -3.45, "dipole_D": 1.25, "next_configuration_eV": 0.98, "starts_tried": 8}, {"distance_Å": 0.4, "screening": 0.0996, "electrons": "24 σ, 24 π, 8 δ", "spin": 2, "S²": 2.0, "highest_filled_level_eV": -2.95, "dipole_D": 0.9, "spin_in_other_methods": {"LDA": 0, "ωB97M-V": 0, "CCSD(T)": 0}, "starts_tried": 8}, {"distance_Å": 0.45, "screening": 0.0796, "electrons": "24 σ, 24 π, 8 δ", "spin": 0, "S²": 0.0, "highest_filled_level_eV": -5.48, "dipole_D": -1.13, "starts_tried": 7}, {"distance_Å": 0.5, "screening": 0.0643, "electrons": "24 σ, 24 π, 8 δ", "spin": 0, "S²": 0.0, "highest_filled_level_eV": -5.19, "dipole_D": -0.81, "starts_tried": 6}, {"distance_Å": 0.6, "screening": 0.0445, "electrons": "24 σ, 24 π, 8 δ", "spin": 0, "S²": 0.0, "highest_filled_level_eV": -5.43, "dipole_D": -0.05, "starts_tried": 5}, {"distance_Å": 0.7, "screening": 0.0327, "electrons": "24 σ, 24 π, 8 δ", "spin": 0, "S²": 0.0, "highest_filled_level_eV": -4.35, "dipole_D": 0.2, "starts_tried": 8}, {"distance_Å": 0.8, "screening": 0.0248, "electrons": "24 σ, 24 π, 8 δ", "spin": 0, "S²": 0.0, "highest_filled_level_eV": -2.94, "dipole_D": 0.2, "starts_tried": 13}, {"distance_Å": 0.9, "screening": 0.0188, "electrons": "24 σ, 24 π, 8 δ", "spin": 0, "S²": 0.0, "highest_filled_level_eV": -2.07, "dipole_D": 0.25, "spin_in_other_methods": {"Hartree–Fock": 4}, "next_configuration_eV": 0.25, "starts_tried": 18}, {"distance_Å": 1.0, "screening": 0.0141, "electrons": "25 σ, 25 π, 6 δ", "spin": 4, "S²": 6.0, "highest_filled_level_eV": -2.99, "dipole_D": 0.8, "next_configuration_eV": 0.4, "starts_tried": 18}, {"distance_Å": 1.1, "screening": 0.0108, "electrons": "25 σ, 25 π, 6 δ", "spin": 4, "S²": 6.0, "highest_filled_level_eV": -2.75, "dipole_D": 0.79, "spin_in_other_methods": {"LDA": 2, "PBE0": 2, "ωB97M-V": 2, "MP2": 2, "CCSD(T)": 2}, "next_configuration_eV": 0.08, "starts_tried": 24}, {"distance_Å": 1.2, "screening": 0.00844, "electrons": "27 σ, 24 π, 5 δ", "spin": 2, "S²": 2.24, "highest_filled_level_eV": -2.93, "dipole_D": 0.03, "next_configuration_eV": 0.25, "starts_tried": 21}, {"distance_Å": 1.3, "screening": 0.0066, "electrons": "28 σ, 24 π, 4 δ", "spin": 0, "S²": 0.0, "highest_filled_level_eV": -3.26, "dipole_D": -0.7, "next_configuration_eV": 0.65, "starts_tried": 15}, {"distance_Å": 1.4, "screening": 0.00514, "electrons": "28 σ, 24 π, 4 δ", "spin": 0, "S²": 0.0, "highest_filled_level_eV": -3.14, "dipole_D": -0.39, "starts_tried": 13}, {"distance_Å": 1.5, "screening": 0.00401, "electrons": "28 σ, 24 π, 4 δ", "spin": 0, "S²": 0.0, "highest_filled_level_eV": -2.99, "dipole_D": -0.08, "starts_tried": 12}, {"distance_Å": 1.6, "screening": 0.00312, "electrons": "28 σ, 24 π, 4 δ", "spin": 0, "S²": 0.0, "highest_filled_level_eV": -2.91, "dipole_D": 0.15, "starts_tried": 12}, {"distance_Å": 1.8, "screening": 0.00187, "electrons": "28 σ, 24 π, 4 δ", "spin": 0, "S²": 0.0, "highest_filled_level_eV": -2.83, "dipole_D": 0.44, "starts_tried": 12}, {"distance_Å": 2.0, "screening": 0.00111, "electrons": "28 σ, 24 π, 4 δ", "spin": 0, "S²": 0.0, "highest_filled_level_eV": -2.8, "dipole_D": 0.58, "starts_tried": 12}, {"distance_Å": 2.2, "screening": 0.000665, "electrons": "28 σ, 24 π, 4 δ", "spin": 0, "S²": 0.0, "highest_filled_level_eV": -2.8, "dipole_D": 0.64, "next_configuration_eV": 0.99, "starts_tried": 12}, {"distance_Å": 2.4, "screening": 0.000405, "electrons": "28 σ, 24 π, 4 δ", "spin": 0, "S²": 0.0, "highest_filled_level_eV": -2.79, "dipole_D": 0.64, "next_configuration_eV": 0.86, "starts_tried": 12}, {"distance_Å": 2.6, "screening": 0.000248, "electrons": "28 σ, 24 π, 4 δ", "spin": 0, "S²": 0.0, "highest_filled_level_eV": -2.77, "dipole_D": 0.63, "next_configuration_eV": 0.78, "starts_tried": 12}, {"distance_Å": 2.8, "screening": 0.000144, "electrons": "28 σ, 24 π, 4 δ", "spin": 0, "S²": 0.0, "highest_filled_level_eV": -2.74, "dipole_D": 0.61, "next_configuration_eV": 0.74, "starts_tried": 12}, {"distance_Å": 3.0, "screening": 6.71e-05, "electrons": "28 σ, 24 π, 4 δ", "spin": 0, "S²": 0.0, "highest_filled_level_eV": -2.71, "dipole_D": 0.61, "next_configuration_eV": 0.7, "starts_tried": 12}, {"distance_Å": 3.25, "screening": -7.82e-06, "electrons": "28 σ, 24 π, 4 δ", "spin": 0, "S²": 0.0, "highest_filled_level_eV": -2.65, "dipole_D": 0.63, "next_configuration_eV": 0.67, "starts_tried": 12}, {"distance_Å": 3.5, "screening": -6.6e-05, "electrons": "28 σ, 24 π, 4 δ", "spin": 0, "S²": 0.0, "highest_filled_level_eV": -2.6, "dipole_D": 0.65, "next_configuration_eV": 0.62, "starts_tried": 12}]}, "convergence_with_the_basis": [{"distance_Å": 0.35, "r²SCAN_eV": {"double_zeta": 3532.7, "triple_zeta": 3505.0, "quadruple_zeta": 3502.2}, "triple_over_quadruple_in_%": 0.1}, {"distance_Å": 0.8, "r²SCAN_eV": {"double_zeta": 317.7, "triple_zeta": 313.5, "quadruple_zeta": 312.9}, "triple_over_quadruple_in_%": 0.2}, {"distance_Å": 1.5, "r²SCAN_eV": {"double_zeta": 27.34, "triple_zeta": 27.03, "quadruple_zeta": 26.94}, "triple_over_quadruple_in_%": 0.3}, {"distance_Å": 2.2, "r²SCAN_eV": {"double_zeta": 3.076, "triple_zeta": 3.058, "quadruple_zeta": 3.047}, "triple_over_quadruple_in_%": 0.4}], "against_VASP": {"about": "How close VASP's PAW files can come. These are other runs than those above: r²SCAN without spin and with Fermi smearing of 0.3 eV, for the pair and its atoms, so that both codes treat spin and occupations alike. The values are free energies. VASP had its PBE-made files, a cubic box of 11 Å and the stated cutoff. Its error is against PySCF with all electrons, and includes those of its frozen cores, its overlapping spheres, its cutoff and its box, and that of PySCF's basis. The box's reached 3.5% in tests with Cs, at 3 eV. VASP's error is given as a percentage only where the all-electron repulsion is over 3 eV. A null is a run that didn't converge or finish, as VASP's may not where its spheres overlap far.", "values": [{"distance_Å": 0.9, "all_electrons_eV": 211.2, "VASP_eV": {"K_pv and Rb_pv at 400 eV": 209.9, "K_sv and Rb_sv at 400 eV": 131.7, "K_sv_GW and Rb_sv_GW at 900 eV": 208.1}, "error_in_%": {"K_pv and Rb_pv at 400 eV": -0.6, "K_sv and Rb_sv at 400 eV": -37.6, "K_sv_GW and Rb_sv_GW at 900 eV": -1.5}}, {"distance_Å": 1.0, "all_electrons_eV": 143.4, "VASP_eV": {"K_pv and Rb_pv at 400 eV": 154.8, "K_sv and Rb_sv at 400 eV": 85.03, "K_sv_GW and Rb_sv_GW at 900 eV": 146.9}, "error_in_%": {"K_pv and Rb_pv at 400 eV": 7.9, "K_sv and Rb_sv at 400 eV": -40.7, "K_sv_GW and Rb_sv_GW at 900 eV": 2.4}}, {"distance_Å": 1.1, "all_electrons_eV": 99.37, "VASP_eV": {"K_pv and Rb_pv at 400 eV": 115.1, "K_sv and Rb_sv at 400 eV": 68.49, "K_sv_GW and Rb_sv_GW at 900 eV": 104.5}, "error_in_%": {"K_pv and Rb_pv at 400 eV": 15.8, "K_sv and Rb_sv at 400 eV": -31.1, "K_sv_GW and Rb_sv_GW at 900 eV": 5.2}}, {"distance_Å": 1.2, "all_electrons_eV": 71.38, "VASP_eV": {"K_pv and Rb_pv at 400 eV": 86.23, "K_sv and Rb_sv at 400 eV": 66.28, "K_sv_GW and Rb_sv_GW at 900 eV": 75.25}, "error_in_%": {"K_pv and Rb_pv at 400 eV": 20.8, "K_sv and Rb_sv at 400 eV": -7.1, "K_sv_GW and Rb_sv_GW at 900 eV": 5.4}}, {"distance_Å": 1.3, "all_electrons_eV": 51.55, "VASP_eV": {"K_pv and Rb_pv at 400 eV": 64.8, "K_sv and Rb_sv at 400 eV": 56.15, "K_sv_GW and Rb_sv_GW at 900 eV": 54.03}, "error_in_%": {"K_pv and Rb_pv at 400 eV": 25.7, "K_sv and Rb_sv at 400 eV": 8.9, "K_sv_GW and Rb_sv_GW at 900 eV": 4.8}}, {"distance_Å": 1.4, "all_electrons_eV": 37.35, "VASP_eV": {"K_pv and Rb_pv at 400 eV": 48.38, "K_sv and Rb_sv at 400 eV": 42.42, "K_sv_GW and Rb_sv_GW at 900 eV": 38.67}, "error_in_%": {"K_pv and Rb_pv at 400 eV": 29.5, "K_sv and Rb_sv at 400 eV": 13.6, "K_sv_GW and Rb_sv_GW at 900 eV": 3.5}}, {"distance_Å": 1.5, "all_electrons_eV": 27.26, "VASP_eV": {"K_pv and Rb_pv at 400 eV": 35.68, "K_sv and Rb_sv at 400 eV": 30.9, "K_sv_GW and Rb_sv_GW at 900 eV": 27.79}, "error_in_%": {"K_pv and Rb_pv at 400 eV": 30.9, "K_sv and Rb_sv at 400 eV": 13.4, "K_sv_GW and Rb_sv_GW at 900 eV": 2.0}}, {"distance_Å": 1.6, "all_electrons_eV": 19.95, "VASP_eV": {"K_pv and Rb_pv at 400 eV": 26.0, "K_sv and Rb_sv at 400 eV": 22.24, "K_sv_GW and Rb_sv_GW at 900 eV": 20.1}, "error_in_%": {"K_pv and Rb_pv at 400 eV": 30.3, "K_sv and Rb_sv at 400 eV": 11.5, "K_sv_GW and Rb_sv_GW at 900 eV": 0.8}}, {"distance_Å": 1.8, "all_electrons_eV": 10.72, "VASP_eV": {"K_pv and Rb_pv at 400 eV": 13.51, "K_sv and Rb_sv at 400 eV": 11.53, "K_sv_GW and Rb_sv_GW at 900 eV": 10.74}, "error_in_%": {"K_pv and Rb_pv at 400 eV": 26.0, "K_sv and Rb_sv at 400 eV": 7.6, "K_sv_GW and Rb_sv_GW at 900 eV": 0.2}}, {"distance_Å": 2.0, "all_electrons_eV": 5.808, "VASP_eV": {"K_pv and Rb_pv at 400 eV": 7.013, "K_sv and Rb_sv at 400 eV": 6.141, "K_sv_GW and Rb_sv_GW at 900 eV": 5.859}, "error_in_%": {"K_pv and Rb_pv at 400 eV": 20.7, "K_sv and Rb_sv at 400 eV": 5.7, "K_sv_GW and Rb_sv_GW at 900 eV": 0.9}}, {"distance_Å": 2.2, "all_electrons_eV": 3.224, "VASP_eV": {"K_pv and Rb_pv at 400 eV": 3.764, "K_sv and Rb_sv at 400 eV": 3.383, "K_sv_GW and Rb_sv_GW at 900 eV": 3.279}, "error_in_%": {"K_pv and Rb_pv at 400 eV": 16.7, "K_sv and Rb_sv at 400 eV": 4.9, "K_sv_GW and Rb_sv_GW at 900 eV": 1.7}}]}, "run_times": ["a free atom's levels in PySCF, in r²SCAN and then Hartree–Fock, to choose its frozen core, 2 runs (1 atoms): 3 to 5 s each on 16 vCPUs (AMD EPYC).", "all-electron runs of a free atom in PySCF: a search of its configurations in r²SCAN, and then LDA, PBE0, ωB97M-V, Hartree–Fock, MP2 and CCSD(T), 2 runs (1 atoms): 12 to 39 s each on 16 vCPUs (AMD EPYC).", "all-electron runs of the pair at each distance in PySCF: a search of its configurations in r²SCAN, and then LDA, PBE0, ωB97M-V, Hartree–Fock, MP2 and CCSD(T) (2 atoms): 2,246 s on 32 vCPUs (Intel Xeon).", "a search of the pair's configurations, in all-electron Hartree–Fock in PySCF (2 atoms): 749 s on 16 vCPUs (AMD EPYC).", "all-electron r²SCAN single points without spin in PySCF, of the pair and its atoms (2 atoms): 94 s on 16 vCPUs (AMD EPYC)."]}